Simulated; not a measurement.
{"formula": "Ba3Pd3Zn2", "space_group": "Cmcm", "property": "electric field gradients and quadrupole couplings", "method": {"name": "r²SCAN", "program": "our DFT code", "known_error": "In our tests on 74 crystals, 83 quadrupole couplings of various elements lay typically 10% from the measured ones, and within 25% four times in five, though small ones can be far off."}, "notes": ["The gradients are for atoms at rest. Vzz is the tensor's principal value of largest size. A coupling is the size of eQVzz/h, for the isotope's tabulated quadrupole moment Q (Stone, IAEA, INDC(NDS)-0833, 2021). A site's number counts its element's sites in the structure's order."], "caution": "Some of these results are doubtful; see the notes after them.", "structure": {"cell": {"a": 4.614, "b": 11.76, "c": 15.603}, "sites": [["Ba", "4c", 0, 0.1299, 0.25], ["Ba", "8f", 0, 0.4139, 0.1054], ["Pd", "4c", 0, 0.8073, 0.25], ["Pd", "8f", 0, 0.1314, 0.039], ["Zn", "8f", 0, 0.2875, 0.5896]], "relaxed_in": "r²SCAN", "starting_structure": "a calculated one from the Alexandria database"}, "values": {"sites": {"Ba1": {"Vzz_1e21_V_per_m2": -8.79, "asymmetry": 0.35, "isotope": "137Ba", "quadrupole_coupling_size_MHz": 50.1, "highest_NQR_line_MHz": 25.6}, "Ba2": {"Vzz_1e21_V_per_m2": 6.86, "asymmetry": 0.52, "isotope": "137Ba", "quadrupole_coupling_size_MHz": 39.2, "highest_NQR_line_MHz": 20.4}, "Pd1": {"Vzz_1e21_V_per_m2": 9.38, "asymmetry": 0.9, "isotope": "105Pd", "quadrupole_coupling_size_MHz": 150, "highest_NQR_line_MHz": 40.2}, "Pd2": {"Vzz_1e21_V_per_m2": 5.12, "asymmetry": 0.17, "isotope": "105Pd", "quadrupole_coupling_size_MHz": 81.8, "highest_NQR_line_MHz": 24.4}, "Zn": {"Vzz_1e21_V_per_m2": 3.51, "asymmetry": 0.34, "Vzz_axis": "at 73° to its shortest bond (to Pd)", "isotope": "67Zn", "quadrupole_coupling_size_MHz": 10.3, "highest_NQR_line_MHz": 3.04}}}, "ground_state": {"method": "r²SCAN", "program": "our DFT code", "energy_above_hull_meV_per_atom": 34, "magnetic_order": "none"}, "notes_on_the_results": {"notes": ["The gradient at Pd1 and Pd2 is what is left of large parts that cancel. In our repeats of gradients over 0.3 × 10²¹ V/m² that passed our other checks, our DFT code's and VASP's sizes differed by over a quarter at 3 of 36 sites of Pd and 12 of 55 of Pt.", "At Ba1, Ba2, Pd1 and Pd2, a coarser mesh of k-points may change the gradient by up to a quarter, or by 0.04 × 10²¹ V/m² where it is small.", "Where the asymmetry is near 1, Vzz's sign and axis say little."]}, "run_times": {"this_property": ["Our DFT code, r²SCAN single point with electric field gradients, 2 runs (16 atoms): 38 s (288 k-points) and 43 s (480 k-points) on 16 vCPUs (Intel Xeon)."]}}